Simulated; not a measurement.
{"material": "P2₁/m MoTe₂(001) on P6₃/mmc Ti₂GaC(0001)", "family": "joints between two conductors", "design": {"substrate": "Ti2GaC", "film": "MoTe2 P2_1/m", "fit": 1}, "method": "One abrupt interface between two stoichiometric slabs in vacuum, at 0 K, with the film strained to the substrate. Indices are on the axes of each space group's standard setting. Each crystal was relaxed beforehand in r²SCAN+rVV10 in VASP. The learned potential PET-MAD ranked its faces and endings, and with D3 chose the arrangement, and but for magnetic metals and some other magnets set the film's thinning and inner displacements and each slab's far face, which DFT holds as they are. r²SCAN+rVV10 in our DFT code (PAW, 480 eV, dipole correction) relaxed up to 6 Å on each side of the interface, and the same atoms of each slab alone, for up to three pairs of endings. The values are those of the pair with the highest work of separation less the cost of its two cuts, which is the potential's less what the bare slabs gain in DFT.", "check_against_measurements": {"summary": "The works were compared with published values for 30 pairs. The 6 pairs of solid elements, whose values rest on estimated surface energies, were 0.27 J/m² off (root mean square), but the 24 of a metal on a carbide, nitride or boride, mostly measured as liquid drops and then raised by 28% (the median by which the solid metals' calculated surface energies exceed their liquids' measured surface tensions), were 1.3 J/m² too high on average, and their differences hardly beat predicting none (1.15 against 1.26 J/m²). The work functions of 41 faces, nearly all of elements, were 0.31 eV off, and 0.11 eV too low on average. Works between other compounds, and the distance, are unchecked. About a fifth of the library was added after this comparison: most of its magnets, ordered alloys and semimetals, every crystal of over 24 atoms, and those with Pr, Nd or a noble gas.", "properties": {"work of separation": {"bar": "missed, with an error in a change of 1.18 J/m², against a bar of 0.45 and 1.44 for predicting no change", "least_change_taken_as_resolved": "1.45 J/m²"}, "contact potential": {"bar": "missed, with an error in a change of 0.41 eV, against a bar of 0.30 and 0.82 for predicting no change", "least_change_taken_as_resolved": "0.45 eV"}}}, "warnings": ["Nothing tests how far the two crystals would react in time, or whether this interface could be grown. Other faces, endings or oxygen contents can give very different values."], "caution": "Some of these results are doubtful; see the notes after them.", "substrate": {"formula": "Ti2GaC", "space_group": "P6_3/mmc", "lattice_lengths_A": [3.064, 3.064, 13.316], "face": "(0001)", "cells_in_the_ending": 1, "outer_planes_before_relaxing": "Ti, C at 1.1 Å, Ti at 2.3 Å", "on_the_relaxed_bare_face": "each element's outermost atom lies at a depth of 0.0 Å for Ti, 1.1 Å for C and 4.5 Å for Ga", "bare_work_function_eV": 4.83}, "film": {"formula": "MoTe2", "space_group": "P2_1/m", "lattice_lengths_A": [6.331, 3.497, 14.167], "face": "(001)", "cells_in_the_ending": 1, "outer_planes_before_relaxing": "Te, Te at 0.6 Å, Mo₂ at 2.1 Å", "on_the_relaxed_bare_face": "each element's outermost atom lies at a depth of 0.0 Å for Te and 2.0 Å for Mo", "note": "The lattice lengths are the unstrained crystal's, and the bare levels the strained film's.", "bare_work_function_eV": 4.83}, "fit": "3 cells of MoTe₂(001) on 8 of Ti₂GaC(0001), with [100] along [11-20], in 65.1 Å² and 100 atoms; the film is strained by +1.2% and −3.2% in the plane and +1.8% along its normal", "values": {"work_of_separation_J_per_m2": 2.22, "shortest_distance_across_A": 2.71, "contact_potential_eV": -0.01}, "standard_errors": {"contact_potential_eV": 0.01}, "definitions": {"work_of_separation_J_per_m2": "The energy to part the interface into two relaxed slabs, with the film still strained.", "shortest_distance_across_A": "The shortest distance between an atom of the substrate and one of the film.", "contact_potential_eV": "The film's work function less the substrate's, on the bare faces that join.", "standard_errors": "Rough allowances for tied endings, a field in a slab, charge in r²SCAN's bands or a semimetal's gap on the k-mesh. They aren't statistical, and leave out the method's own error."}, "search": ["the learned potential PET-MAD, with D3's dispersion, relaxed 64 placings of 4 pairs of endings, and has a work of separation of 2.71 J/m² for this one", "Ti₂GaC ends, before relaxing and in one cell of its face, in Ti, C at 1.1 Å, Ti at 2.3 Å", "MoTe₂ ends, before relaxing and in one cell of its face, in Te, Te at 0.6 Å, Mo₂ at 2.1 Å"], "other_endings": ["in the same DFT with MoTe₂ ending in another arrangement of the same planes, which ranks 0.01 J/m² behind: contact potential −0.03 eV and work of separation 2.21 J/m², with a bare work function of 4.81 eV for MoTe₂ and Te–Ti nearest across (its joined cell's furthest atom, of Te, moved 0.57 Å)", "another pair of endings ties with the first, in this ranking or in the potential's alone, so its values could have come first"], "bonding": "shortest distance across 2.71 Å (Te–Ti, the film's atom first); contacts within 1.17 times their covalent radii and 0.7 Å of both atoms' shortest: Te–Ti 21.5 per nm² at 2.71–3.01 Å", "structure": {"cell_A": [[6.129, 0.0, 0.0], [0.0, 10.615, 0.0], [0.0, 0.0, 38.4]], "symbols": "Ga Ti C Ti Ga Ti C Ti Ga Ti C Ti Ga Ti C Ti Ga Ti C Ti Ga Ti C Ti Ga Ti C Ti Ga Ti C Ti Ga Ti C Ti Ga Ti C Ti Ga Ti C Ti Ga Ti C Ti Ga Ti C Ti Ga Ti C Ti Ga Ti C Ti Ga Ti C Ti Te Te Mo Mo Te Te Te Te Mo Mo Te Te Te Te Mo Mo Te Te Te Te Mo Mo Te Te Te Te Mo Mo Te Te Te Te Mo Mo Te Te", "substrate_atoms": 64, "positions_from_the_learned_potential_A": [[0.0, 1.77, 7.0], [1.53, 0.88, 9.12], [6.13, 10.61, 10.28], [6.13, 1.77, 11.42], [1.53, 0.88, 13.58], [0.01, 1.77, 15.73], [0.02, 10.61, 16.88], [1.52, 0.88, 18.06], [3.07, 1.77, 7.0], [4.59, 0.88, 9.12], [3.06, 10.61, 10.28], [3.06, 1.77, 11.42], [4.6, 0.88, 13.58], [3.06, 1.77, 15.73], [3.05, 0.0, 16.88], [4.6, 0.89, 17.9], [1.53, 4.42, 7.0], [3.06, 3.54, 9.12], [1.53, 2.65, 10.28], [1.53, 4.42, 11.42], [3.06, 3.54, 13.58], [1.53, 4.42, 15.74], [1.53, 2.64, 16.88], [3.05, 3.52, 18.01], [0.0, 7.08, 7.0], [1.53, 6.19, 9.12], [6.13, 5.31, 10.28], [6.13, 7.08, 11.42], [1.53, 6.19, 13.58], [0.01, 7.08, 15.74], [0.01, 5.31, 16.9], [1.53, 6.19, 18.03], [4.6, 4.42, 7.0], [6.13, 3.54, 9.12], [4.59, 2.65, 10.28], [4.59, 4.42, 11.42], [0.0, 3.54, 13.58], [4.6, 4.43, 15.74], [4.6, 2.67, 16.88], [0.03, 3.53, 18.02], [3.07, 7.08, 7.0], [4.59, 6.19, 9.12], [3.06, 5.31, 10.28], [3.06, 7.08, 11.42], [4.6, 6.19, 13.58], [3.06, 7.08, 15.74], [3.06, 5.3, 16.9], [4.59, 6.2, 17.98], [1.53, 9.73, 7.0], [3.06, 8.85, 9.12], [1.53, 7.96, 10.28], [1.53, 9.73, 11.42], [3.06, 8.85, 13.58], [1.53, 9.72, 15.74], [1.54, 7.95, 16.91], [3.06, 8.87, 18.01], [4.6, 9.73, 7.0], [6.13, 8.85, 9.12], [4.59, 7.96, 10.28], [4.59, 9.73, 11.42], [0.0, 8.85, 13.58], [4.6, 9.73, 15.73], [4.6, 7.97, 16.85], [0.02, 8.85, 18.02], [0.91, 7.98, 31.4], [4.0, 6.21, 30.86], [0.29, 6.21, 29.44], [2.51, 7.97, 29.24], [4.93, 7.97, 27.84], [1.9, 6.2, 27.28], [5.67, 6.21, 24.16], [2.49, 7.93, 23.84], [0.12, 8.17, 22.3], [3.96, 6.19, 22.16], [1.49, 6.2, 20.86], [4.58, 7.95, 20.18], [0.91, 4.44, 31.4], [4.0, 2.67, 30.86], [0.29, 2.67, 29.44], [2.51, 4.44, 29.24], [4.93, 4.43, 27.84], [1.9, 2.66, 27.28], [5.56, 2.63, 24.32], [2.49, 4.48, 23.85], [0.11, 4.24, 22.3], [3.89, 2.88, 22.23], [1.52, 2.66, 20.54], [4.58, 4.45, 20.16], [0.91, 0.9, 31.4], [4.0, 9.75, 30.86], [0.29, 9.75, 29.44], [2.51, 0.9, 29.24], [4.93, 0.9, 27.84], [1.9, 9.74, 27.28], [5.56, 9.77, 24.32], [2.56, 0.9, 23.72], [0.12, 0.9, 22.39], [3.89, 9.53, 22.23], [1.52, 9.74, 20.49], [4.47, 0.9, 20.49]], "relaxed_positions_A": [[0.0, 1.77, 7.0], [1.53, 0.88, 9.12], [6.13, 10.61, 10.28], [6.13, 1.77, 11.42], [1.53, 0.88, 13.58], [0.0, 1.78, 15.75], [0.0, 10.62, 16.9], [1.52, 0.89, 18.06], [3.07, 1.77, 7.0], [4.59, 0.88, 9.12], [3.06, 10.61, 10.28], [3.06, 1.77, 11.42], [4.6, 0.88, 13.58], [3.05, 1.78, 15.75], [3.05, 0.0, 16.89], [4.58, 0.88, 17.95], [1.53, 4.42, 7.0], [3.06, 3.54, 9.12], [1.53, 2.65, 10.28], [1.53, 4.42, 11.42], [3.06, 3.54, 13.58], [1.53, 4.43, 15.76], [1.53, 2.65, 16.89], [3.05, 3.52, 18.04], [0.0, 7.08, 7.0], [1.53, 6.19, 9.12], [6.13, 5.31, 10.28], [6.13, 7.08, 11.42], [1.53, 6.19, 13.58], [-0.0, 7.07, 15.75], [0.0, 5.32, 16.92], [1.52, 6.2, 18.03], [4.6, 4.42, 7.0], [6.13, 3.54, 9.12], [4.59, 2.65, 10.28], [4.59, 4.42, 11.42], [0.0, 3.54, 13.58], [4.6, 4.43, 15.77], [4.6, 2.66, 16.91], [0.03, 3.54, 18.04], [3.07, 7.08, 7.0], [4.59, 6.19, 9.12], [3.06, 5.31, 10.28], [3.06, 7.08, 11.42], [4.6, 6.19, 13.58], [3.06, 7.07, 15.75], [3.05, 5.3, 16.93], [4.59, 6.21, 18.01], [1.53, 9.73, 7.0], [3.06, 8.85, 9.12], [1.53, 7.96, 10.28], [1.53, 9.73, 11.42], [3.06, 8.85, 13.58], [1.53, 9.73, 15.75], [1.54, 7.95, 16.91], [3.06, 8.85, 18.02], [4.6, 9.73, 7.0], [6.13, 8.85, 9.12], [4.59, 7.96, 10.28], [4.59, 9.73, 11.42], [0.0, 8.85, 13.58], [4.6, 9.72, 15.74], [4.6, 7.96, 16.87], [0.02, 8.85, 18.01], [1.75, 7.97, 31.58], [4.84, 6.2, 31.03], [1.14, 6.2, 29.61], [3.36, 7.97, 29.41], [5.77, 7.97, 28.02], [2.74, 6.2, 27.45], [5.6, 6.12, 24.4], [2.49, 7.91, 23.9], [0.08, 7.83, 22.48], [3.97, 6.21, 22.27], [1.59, 6.21, 20.88], [4.67, 8.0, 20.23], [1.75, 4.43, 31.58], [4.84, 2.67, 31.03], [1.14, 2.66, 29.61], [3.36, 4.43, 29.41], [5.77, 4.43, 28.02], [2.74, 2.66, 27.45], [5.61, 2.68, 24.41], [2.5, 4.47, 23.93], [0.14, 4.37, 22.43], [3.96, 2.94, 22.32], [1.51, 2.68, 20.47], [4.62, 4.47, 20.21], [1.75, 0.89, 31.58], [4.84, 9.74, 31.03], [1.14, 9.74, 29.61], [3.36, 0.89, 29.41], [5.77, 0.89, 28.02], [2.74, 9.73, 27.45], [5.75, 9.76, 24.31], [2.66, 0.91, 23.74], [0.19, 1.06, 22.47], [3.98, 9.49, 22.34], [1.57, 9.72, 20.26], [4.52, 0.9, 20.65]], "largest_force_eV_per_A": 0.078}, "notes_on_the_results": {"warnings": ["MoTe₂ has few states at its Fermi level, which its faces, strain or doping can therefore move, and it's calculated without spin–orbit coupling."]}, "run_times": ["structure search with the learned potential PET-MAD and D3 (100 atoms): 196 s on 16 vCPUs (AMD EPYC).", "r²SCAN+rVV10 relaxation of a slab in our DFT code, 5 runs (36 to 100 atoms): 66 to 699 s each on 16 vCPUs (AMD EPYC, Intel Xeon).", "r²SCAN+rVV10 single point of a slab in our DFT code, 2 runs (100 atoms): 312 to 501 s each on 60 vCPUs (AMD EPYC, Intel Xeon).", "r²SCAN+rVV10 single point of a slab in our DFT code, 3 runs (36 to 64 atoms): 114 to 240 s each on 16 vCPUs (AMD EPYC, Intel Xeon)."]}